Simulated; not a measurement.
{"formula": "DyHoNBr3", "space_group": "C2/m", "property": "electric field gradients and quadrupole couplings", "method": {"name": "r²SCAN+rVV10", "program": "our DFT code", "known_error": "In our tests on 74 crystals, 83 quadrupole couplings of various elements lay typically 10% from the measured ones, and within 25% four times in five, though small ones can be far off."}, "notes": ["The gradients are for atoms at rest. Vzz is the tensor's principal value of largest size. A coupling is the size of eQVzz/h, for the isotope's tabulated quadrupole moment Q (Stone, IAEA, INDC(NDS)-0833, 2021). A site's number counts its element's sites in the structure's order.", "Any hyperfine field from the 4f moments of Dy and Ho is left out.", "The remaining notes are on the crystal's structure and ground state.", "Dy and Ho are calculated as trivalent, with their 4f electrons held in the core, so those moments and levels are left out. Their PAW files are pslibrary's, regenerated with an added f projector that was set by agreement with VASP.", "The gap in r²SCAN+rVV10 is usually too narrow, but the 4f levels that are left out, above all Pr's and Tb's, can really lie inside a wide gap, and make the real one narrower still."], "caution": "Some of these results are doubtful; see the notes after them.", "structure": {"cell": {"a": 16.804, "b": 3.832, "c": 10.969, "beta": 121.45}, "sites": [["Dy", "4i", 0.1344, 0, 0.2862], ["Ho", "4i", 0.4198, 0, 0.0443], ["N", "4i", 0.4263, 0, 0.8466], ["Br", "4i", 0.0484, 0, 0.7407], ["Br", "4i", 0.224, 0, 0.1164], ["Br", "4i", 0.3375, 0, 0.4849]], "relaxed_in": "r²SCAN+rVV10", "starting_structure": "a calculated one from the Open Quantum Materials Database"}, "values": {"sites": {"Dy": {"Vzz_1e21_V_per_m2": null}, "Ho": {"Vzz_1e21_V_per_m2": null}, "N": {"Vzz_1e21_V_per_m2": 1.93, "asymmetry": 0.25, "isotope": "14N", "quadrupole_coupling_size_MHz": 0.954, "highest_NQR_line_MHz": 0.776}, "Br1": {"Vzz_1e21_V_per_m2": 8.86, "asymmetry": 0.15, "Vzz_axis": "at 47° to its shortest bond (to Ho)", "isotope": "79Br", "quadrupole_coupling_size_MHz": 66.2, "highest_NQR_line_MHz": 33.2}, "Br2": {"Vzz_1e21_V_per_m2": 9.42, "asymmetry": 0.01, "Vzz_axis": "at 49° to its shortest bond (to Ho)", "isotope": "79Br", "quadrupole_coupling_size_MHz": 70.3, "highest_NQR_line_MHz": 35.1}, "Br3": {"Vzz_1e21_V_per_m2": 5.0, "asymmetry": 0.89, "Vzz_axis": "at 31° to its shortest bond (to Dy)", "isotope": "79Br", "quadrupole_coupling_size_MHz": 37.3, "highest_NQR_line_MHz": 21.0}}}, "ground_state": {"method": "r²SCAN+rVV10", "program": "our DFT code", "energy_above_hull_meV_per_atom": 4, "magnetic_order_without_4f_moments": "none"}, "notes_on_the_results": {"notes": ["In 10²¹ V/m², Vzz comes out as −18.2 (asymmetry 0.89) at Dy and +23.1 (asymmetry 0.57) at Ho. That isn't given as a value, since the 4f electrons are frozen as a round shell, which leaves out their own gradient.", "By Löwdin's projections, Br1's p orbital along the axis of Vzz holds 1.74 electrons, and the two across it 1.80 each on average; Br2's p orbital along the axis of Vzz holds 1.74 electrons, and the two across it 1.80 each on average; Br3's p orbital along the axis of Vzz holds 1.76 electrons, and the two across it 1.83 each on average. These counts move charge from anions to cations, so they compare only between sites with like neighbours, and to about 0.03 electron. In our tests an imbalance of under 0.2 electron followed the gradient poorly.", "Where the asymmetry is near 1, Vzz's sign and axis say little."]}, "run_times": {"this_property": ["Our DFT code, r²SCAN+rVV10 single point with electric field gradients (12 atoms, 144 k-points): 13 s on 16 vCPUs (Intel Xeon).", "Our DFT code, r²SCAN+rVV10 single point (12 atoms, 144 k-points): 17 s on 16 vCPUs (Intel Xeon).", "Together these used 8.0 vCPU-minutes."]}}